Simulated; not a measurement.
{"formula": "Mg2ZnSnF8", "space_group": "Cmmm", "property": "lattice thermal conductivity", "of": {"temperature_K": 300}, "method": {"name": "harmonic phonons by finite displacements in r²SCAN", "program": "Our DFT code for the forces and phonopy 4.13 for the interpolation, with our own scripts for the force constants and sums", "known_error": "In our tests of r²SCAN, 11 of 136 crystals with a measured structure had an imaginary mode, and in 7 crystals whose lowest mode was at 20i to 73i cm⁻¹, VASP's lay within 9 cm⁻¹ of it."}, "notes": ["Wavevectors q are in the reciprocal axes of the conventional cell.", "The values leave out spin–orbit coupling.", "The remaining notes are on the crystal's structure and ground state.", "The gap of a halide in r²SCAN is typically 25 to 35% too narrow, by our tests."], "caution": "Some of these results are doubtful; see the notes after them.", "structure": {"cell": {"a": 6.832, "b": 6.98, "c": 6.494}, "sites": [["Mg", "4k", 0, 0, 0.2362], ["Zn", "2b", 0.5, 0, 0], ["Sn", "2c", 0.5, 0, 0.5], ["F", "4i", 0, 0.1946, 0], ["F", "4j", 0, 0.1689, 0.5], ["F", "8o", 0.2877, 0, 0.216]], "relaxed_in": "r²SCAN", "starting_structure": "a calculated one from the Alexandria database"}, "values": {"conductivity_W_per_m_K": null}, "ground_state": {"method": "r²SCAN", "program": "our DFT code", "energy_above_hull_meV_per_atom": 103, "magnetic_order": "none"}, "notes_on_the_results": {"notes": ["No conductivity was calculated, since the Boltzmann equation needs every phonon to be real.", "There are imaginary modes at 8 of the 10 wavevectors that were calculated. The lowest calculated mode is 84i cm⁻¹ at q = (1, 0, 1/2). It has 80% of its kinetic energy on F and 11% on Sn, and moves the atoms mostly along b. F moves furthest. So the crystal would distort at 0 K, unless zero-point motion prevents it. Heat can make such a structure stable, which harmonic phonons can't show."]}, "run_times": {"this_property": ["Our DFT code, r²SCAN single point, 57 runs: from 16 s (12 atoms, 64 k-points) to 64 s (24 atoms, 32 k-points) on 4 vCPUs (Intel Xeon), summing to 40 min.", "Our DFT code, r²SCAN single point, 24 runs (48 atoms, 16 k-points): 9 to 23 s each on 16 vCPUs, summing to 4.7 min.", "Our DFT code, r²SCAN DFPT permittivity and Born charges with their ground state (12 atoms, 72 k-points, further k-points of its own for the field's response): 7 s on 16 vCPUs (AMD EPYC).", "phonopy, phonon spectrum and thermal properties from given force constants (12 atoms): 3 s on 4 vCPUs (AMD EPYC).", "phonopy, phonon density of states from given force constants (12 atoms): 2 s on 4 vCPUs (AMD EPYC).", "Together these used 3.9 vCPU-hours."]}}